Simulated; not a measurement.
{"formula": "W2MoTe6", "space_group": "P3m1", "property": "effective masses", "method": {"name": "r²SCAN+rVV10 without spin–orbit coupling or phonons, as the bare bands' conductivity masses, averaged over each edge's carriers at 300 K", "program": "The DFT code and BoltzTraP2 26.3.1", "known_error": "In our tests against HSE06 with spin–orbit coupling, r²SCAN's mean masses were 8% off for the electrons of 12 semiconductors and 13% off for the holes of nine, which were mostly too light."}, "notes": ["A carrier's mass is the harmonic mean over directions.", "The distance to the next band is the least at one k-point, among the states within 0.1 eV of the edge.", "Spin–orbit coupling on its heavy atoms can change the masses markedly.", "The remaining notes are on the crystal's structure and ground state.", "Without spin–orbit coupling, a narrow gap in r²SCAN+rVV10 of a compound of Sb, Te, Hg or Tl can be too wide as well as too narrow.", "With spin–orbit coupling a gap in r²SCAN+rVV10 is usually too narrow, so it needn't be nearer the real one than the gap without."], "values": {"electron_mass_mₑ": 0.72, "electron_masses_by_direction_mₑ": {"in the ab plane": 0.58, "along c": 1.5}, "electron_density_of_states_mass_mₑ": 2.8, "effective_density_of_conduction_states_at_300_K_per_cm3": 1.2e+20, "conduction_bottom_at": "K", "distance_to_the_next_conduction_band_eV": 0.13, "hole_mass_mₑ": 0.84, "hole_masses_by_direction_mₑ": {"in the ab plane": 0.57, "along c": 16}, "hole_density_of_states_mass_mₑ": 1.5, "effective_density_of_valence_states_at_300_K_per_cm3": 4.5e+19, "valence_top_at": "H", "distance_to_the_next_valence_band_eV": 0.1}, "structure": {"cell": {"a": 3.538, "c": 22.046}, "sites": [["W", "1a", 0, 0, 0], ["W", "1b", "1/3", "2/3", 0.3224], ["Mo", "1a", 0, 0, 0.6445], ["Te", "1a", 0, 0, 0.2408], ["Te", "1a", 0, 0, 0.404], ["Te", "1b", "1/3", "2/3", 0.0816], ["Te", "1b", "1/3", "2/3", 0.563], ["Te", "1b", "1/3", "2/3", 0.7259], ["Te", "1b", "1/3", "2/3", 0.9184]], "relaxed_in": "r²SCAN+rVV10", "starting_structure": "a calculated one from the Alexandria database"}, "ground_state": {"method": "r²SCAN+rVV10", "program": "dft", "energy_above_hull_meV_per_atom": 32, "magnetic_order": "none"}, "notes_on_the_results": {"notes": ["The conduction band comes within 0.02 eV of its bottom at H too."]}, "run_times": {"this_property": ["r²SCAN+rVV10 single point with band energies, 2 runs (9 atoms, 144 k-points): 13 s (bands at 1 k-point) and 21 s (bands at 38 k-points) on 4 vCPUs (AMD EPYC).", "r²SCAN+rVV10 single point with band energies, 4 runs (9 atoms, 144 k-points): from 23 s (bands at 251 k-points) to 32 s (bands at 320 k-points) on 16 vCPUs (AMD EPYC), summing to 1.8 min.", "BoltzTraP2, band interpolation and Boltzmann transport (9 atoms, 6 bands, 431 irreducible k-points): 6 s on 4 vCPUs (AMD EPYC).", "Together these used 32 vCPU-minutes."]}}